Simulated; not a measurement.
{"formula": "SrSb2F12", "space_group": "P-1", "property": "Seebeck coefficient against doping and temperature", "of": {"carriers": "electrons"}, "method": {"name": "Boltzmann equation at a constant relaxation time, on r²SCAN's bands with spin–orbit coupling and without rVV10", "program": "The DFT code and BoltzTraP2 26.3.1", "known_error": "In our only tests with gaps over 1 eV in r²SCAN, on three oxides and TiCoSb, whose gaps reach 2.2 eV, it fell short of all 14 measured coefficients, typically by a third. Our checks add no k-points between the lines that a note describes, so a value can occasionally be off by several times what they show, above all where many bands cross near an edge, as in a supercell."}, "notes": ["Each mass is that of one parabolic band with as many electrons and the same conductivity or Seebeck coefficient.", "The values without an axis are for grains of all orientations side by side. In so low a symmetry the axes are the conductivity's principal ones, which are found anew at each doping and temperature.", "While one sign of carrier conducts, the coefficient depends on how the relaxation time changes with energy, and not on its length. The second set of values has scattering in proportion to the density of states, which in doped crystals missed measurements by more, nearly always falling short, and sometimes had the wrong sign.", "The highest power factor is sought among the dopings of 10¹⁷ to 10²¹ per cm³ that give the coefficient the carriers' own sign, and leave the Fermi level within 0.5 eV of the gap.", "Doping only moves the Fermi level in the static crystal's bands, which is crude at 10²¹ per cm³. Phonon drag and polarons are left out, and whether the crystal can be so doped or so heated isn't calculated.", "The remaining notes are on the crystal's structure and ground state.", "The gap of a halide in r²SCAN+rVV10 is typically 25 to 35% too narrow, by our tests."], "caution": "The crystal's structure or ground state is in some doubt; see the notes after the results.", "structure": {"cell": {"a": 4.785, "b": 4.815, "c": 8.762, "alpha": 100.92, "beta": 91.37, "gamma": 97.77}, "sites": [["Sr", "1a", 0, 0, 0], ["Sb", "2i", 0.4113, 0.3062, 0.7246], ["F", "2i", 0.1704, 0.9541, 0.717], ["F", "2i", 0.1295, 0.4531, 0.8615], ["F", "2i", 0.2404, 0.4049, 0.555], ["F", "2i", 0.3559, 0.3358, 0.2115], ["F", "2i", 0.3041, 0.8594, 0.3832], ["F", "2i", 0.4425, 0.7946, 0.0872]], "relaxed_in": "r²SCAN+rVV10", "starting_structure": "a guess, made by putting other elements into another crystal's structure, and relaxing or resizing it with learned potentials"}, "values": {"net_doping_per_cm3": [1e+18, 1e+19, 1e+20, 1e+21], "seebeck_coefficient_microvolt_per_K": {"300 K": [-458, -264, -100, -25], "600 K": [-550, -353, -169, -47], "900 K": [-604, -406, -216, -67]}, "seebeck_coefficient_with_scattering_by_density_of_states_microvolt_per_K": {"300 K": [-411, -219, -67, -8], "600 K": [-499, -303, -123, -14], "900 K": [-549, -352, -164, -22]}, "seebeck_coefficient_by_axis_microvolt_per_K": {"best conducting": {"300 K": [-458, -264, -101, -28], "600 K": [-551, -354, -170, -47], "900 K": [-604, -407, -216, -67]}, "second": {"300 K": [-458, -264, -100, -24], "600 K": [-549, -352, -168, -47], "900 K": [-603, -405, -215, -69]}, "third": {"300 K": [-458, -264, -100, -24], "600 K": [-550, -353, -168, -47], "900 K": [-604, -406, -216, -67]}}, "conductivity_over_relaxation_time_1e18_per_ohm_m_s": {"300 K": [0.036, 0.36, 3.4, 26], "600 K": [0.034, 0.34, 3.3, 26], "900 K": [0.032, 0.32, 3.1, 24]}, "conductivity_over_relaxation_time_by_axis_1e18_per_ohm_m_s": {"best conducting": {"300 K": [0.036, 0.36, 3.5, 28], "600 K": [0.035, 0.35, 3.4, 27], "900 K": [0.033, 0.33, 3.2, 25]}, "second": {"300 K": [0.036, 0.36, 3.4, 26], "600 K": [0.034, 0.34, 3.3, 25], "900 K": [0.032, 0.32, 3.1, 24]}, "third": {"300 K": [0.035, 0.35, 3.3, 25], "600 K": [0.033, 0.33, 3.2, 25], "900 K": [0.031, 0.31, 3.0, 24]}}, "fermi_level_above_the_conduction_band_bottom_eV": {"300 K": [-0.07, -0.01, 0.09, 0.41], "600 K": [-0.2, -0.08, 0.07, 0.4], "900 K": [-0.35, -0.17, 0.03, 0.38]}, "conductivity_mass_in_electron_masses": {"300 K": [0.79, 0.79, 0.83, 1.1], "600 K": [0.83, 0.83, 0.86, 1.1], "900 K": [0.88, 0.88, 0.91, 1.2]}, "seebeck_mass_in_electron_masses": {"300 K": [0.76, 0.76, 0.78, 0.84], "600 K": [0.77, 0.78, 0.78, 0.79], "900 K": [0.78, 0.78, 0.79, 0.77]}, "highest_power_factor_over_relaxation_time_1e10_W_per_m_K2_s": {"300 K": 3.5, "600 K": 9.6, "900 K": 16}, "doping_at_that_power_factor_per_cm3": {"300 K": 6e+19, "600 K": 2e+20, "900 K": 3e+20}, "seebeck_coefficient_at_that_power_factor_microvolt_per_K": {"300 K": -130, "600 K": -137, "900 K": -148}, "gap_of_these_bands_eV": 5.77}, "ground_state": {"method": "r²SCAN+rVV10", "program": "dft", "energy_above_hull_meV_per_atom": 0, "magnetic_order": "none"}, "notes_on_the_results": {"notes": ["The bands have a gap of 5.77 eV, against a gap of 5.77 eV without spin–orbit coupling.", "Within 0.3 eV of their bottom, the conduction bands have minima at Γ (one valley).", "The sums count the calculated bands' states within 1.2 eV of the band edges, with BoltzTraP2's limit on the Fermi function's argument (fd._FD_XMAX) set to 60. For the second set, our script finds the mean squared velocity at each energy in bins of 0.005 meV, on up to eight randomly shifted k-meshes.", "BoltzTraP2 interpolated the bands from 638 k-points that symmetry leaves distinct, and misses further points near the edges by about 1 meV. The crystal's lattice planes lie up to 8.6 Å apart, so each k-point near a band edge was put on a line of 12 across the zone, at right angles to those planes. As a check, the sums were repeated with lines of half as many, and with a Fourier series that is smoother from one line to the next, each time with other random shifts. That changes the given tables of Seebeck coefficients and conductivities by 2% or less, with a coefficient's size taken as at least 86 μV/K and at most 500.", "The remaining notes are on the crystal's structure and ground state.", "The crystal's relaxation moved far from the starting structure."]}, "run_times": {"this_property": ["r²SCAN single point (15 atoms, 48 k-points): 12 s on 4 vCPUs (AMD EPYC).", "r²SCAN single point (15 atoms, 216 k-points): 10 s on 16 vCPUs (AMD EPYC).", "r²SCAN single point with band energies (15 atoms, 48 k-points, bands at 175 k-points): 14 s on 16 vCPUs (AMD EPYC).", "r²SCAN single point with band energies (15 atoms, 48 k-points, bands at 15 k-points): 13 s on 4 vCPUs (AMD EPYC).", "r²SCAN+SOC single point with band energies, 2 runs (15 atoms, 48 k-points): 28 s (bands at 90 k-points) and 36 s (bands at 109 k-points) on 16 vCPUs (AMD EPYC).", "r²SCAN+SOC single point with band energies, 2 runs (15 atoms, 48 k-points): 54 s (bands at 236 k-points) and 2.7 min (bands at 237 k-points) on 16 vCPUs (Intel Xeon).", "BoltzTraP2, band interpolation and Boltzmann transport, 3 runs (15 atoms, 19 bands): from 31 s (320 irreducible k-points) to 44 s (638 irreducible k-points) on 4 vCPUs (AMD EPYC), summing to 1.8 min.", "BoltzTraP2, band interpolation and search for valleys (15 atoms, 19 bands, 171 irreducible k-points): 3 s on 4 vCPUs (Intel Xeon).", "Together these used 90 vCPU-minutes."]}}